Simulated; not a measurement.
{"formula": "SrCu3Hf4O12", "space_group": "Im-3", "property": "refractive index and optical absorption", "method": {"name": "r²SCAN by independent particles, moved to HSE06's gap, without excitons, local fields, phonons or spin–orbit coupling", "program": "dft", "known_error": "We have no test on magnets, and in our tests on 54 other crystals with direct gaps over 1.2 eV, it missed the refractive index measured below the gap by 3% on average."}, "notes": ["The onsets share the error of HSE06's gap. In our tests on nine magnetic oxides of copper, HSE06's gap was always wider than the measured one, by 1.4 eV on average.", "The remaining notes are on the crystal's structure and ground state.", "r²SCAN can choose the wrong magnetic order, or give one to a crystal that really has none."], "caution": "Some of these results are doubtful; see the notes after them.", "structure": {"cell": {"a": 7.759}, "sites": [["Sr", "2a", 0, 0, 0], ["Cu", "6b", 0, 0.5, 0.5], ["Hf", "8c", 0.25, 0.25, 0.25], ["O", "24g", 0, 0.1703, 0.309]], "relaxed_in": "r²SCAN", "starting_structure": "a calculated one from the Alexandria database"}, "values": {"refractive_index_at_long_wavelengths": 2.04, "electronic_permittivity": 4.17, "refractive_index_at_589_nm": 2.09, "abbe_number": 32, "onset_of_direct_absorption_at_1_per_μm_eV": 4.01, "onset_above_band_gap_eV": 0.22, "onset_of_direct_absorption_at_10_per_μm_eV": 4.05, "direct_absorption_at_589_nm_per_μm": 0, "efficiency_of_an_ideal_solar_cell_0.5_μm_thick_by_direct_absorption_percent": 0.0}, "ground_state": {"method": "r²SCAN", "program": "dft", "energy_above_hull_meV_per_atom": 52, "magnetic_order": "antiferromagnetic"}, "notes_on_the_results": {"notes": ["Every transition is moved up by 2.23 eV, which makes the least direct gap 3.90 eV, as in HSE06. The band gap in HSE06 is 3.80 eV, and without phonons nothing is absorbed between the two.", "The transition across r²SCAN's least direct gap is forbidden or nearly so: its Kane energy 2|p|²/m is under 0.01 eV. The first transition at that point whose mean Kane energy is 1 eV or more lies 2.53 eV higher.", "Up to 11 eV, the mean ε₂, smoothed by 0.1 eV, has 6 peaks, of which the lowest in energy and the most prominent are 1.6 at 4.1 eV, 1.7 at 5.7 eV, 5.4 at 8.6 eV and 4.8 at 9.8 eV.", "The shift exceeds the gap that it corrects, so the strength of the absorption near the edge is uncertain. Where that absorption is strong, the index is uncertain too, even at long wavelengths. In a magnet one shift for all transitions is crude, and those within an ion's own shell, which colour many such crystals, are missing.", "The remaining notes are on the crystal's structure and ground state.", "Without a U, the gap in r²SCAN of a compound with moments on an open d shell can be several times too narrow."]}, "run_times": {"this_property": ["HSE06 single point with band energies (40 atoms, 3×3×3 k-mesh, bands at 3 k-points, spin-polarised): 68 s on 32 vCPUs (AMD EPYC).", "r²SCAN single point with independent-particle optics (40 atoms, 108 k-points, 400 bands, k·p interpolation between the k-points, spin-polarised): 2.0 min on 16 vCPUs (AMD EPYC).", "r²SCAN single point with independent-particle optics (40 atoms, 108 k-points, 1 k-point for the optics, 104 empty bands, spin-polarised): 39 s on 16 vCPUs (AMD EPYC).", "Together these used 78 vCPU-minutes."]}}